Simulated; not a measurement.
{"formula": "MnTiSe3", "space_group": "P2_1/m", "property": "electric field gradients and quadrupole couplings", "method": {"name": "r²SCAN+rVV10", "program": "dft", "known_error": "In our tests on 74 crystals, none a known magnet or with a U, 83 quadrupole couplings lay typically 10% from the measured ones, but small ones can be far off, and in four salts with nearly degenerate d orbitals Fe's Mössbauer splittings were mostly 1.6 to 3 times too large."}, "notes": ["The gradients are for atoms at rest. Vzz is the tensor's principal value of largest size. A coupling is the size of eQVzz/h, for the isotope's tabulated quadrupole moment Q (Stone, IAEA, INDC(NDS)-0833, 2021). A site's number counts its element's sites in the structure's order.", "The gradients are those of the magnetic state, whose order, uneven filling of the orbitals or slight distortion can give a site a gradient or an asymmetry that the structure's symmetry forbids. Where it makes a site's atoms differ, the largest is given. An NQR line leaves out the hyperfine field of that order, which would split it.", "The remaining notes are on the crystal's structure and ground state.", "Without a U, the gap in r²SCAN+rVV10 of a compound with moments on an open d shell can be several times too narrow.", "r²SCAN+rVV10 can choose the wrong magnetic order, or give one to a crystal that really has none."], "caution": "Some of these results are doubtful; see the notes after them.", "structure": {"cell": {"a": 6.441, "b": 3.667, "c": 9.453, "beta": 102.85}, "sites": [["Mn", "2e", 0.1368, 0.25, 0.1823], ["Ti", "2e", 0.3275, 0.25, 0.8036], ["Se", "2e", 0.5278, 0.25, 0.3259], ["Se", "2e", 0.7385, 0.25, 0.0038], ["Se", "2e", 0.9754, 0.25, 0.661]], "relaxed_in": "r²SCAN+rVV10", "starting_structure": "a calculated one from the Alexandria database"}, "values": {"sites": {"Mn": {"Vzz_1e21_V_per_m2": -0.89, "asymmetry": 0.88, "Vzz_axis": "along a", "isotope": "55Mn", "quadrupole_coupling_size_MHz": 7.12, "highest_NQR_line_MHz": 1.92}, "Ti": {"Vzz_1e21_V_per_m2": -0.78, "asymmetry": 0.55, "isotope": "49Ti", "quadrupole_coupling_size_MHz": 4.64, "highest_NQR_line_MHz": 0.963}, "Se1": {"Vzz_1e21_V_per_m2": 1.49, "asymmetry": 0.22}, "Se2": {"Vzz_1e21_V_per_m2": -2.98, "asymmetry": 0.47}, "Se3": {"Vzz_1e21_V_per_m2": -8.61, "asymmetry": 0.05}}}, "ground_state": {"method": "r²SCAN+rVV10", "program": "dft", "energy_above_hull_meV_per_atom": 84, "magnetic_order": "antiferromagnetic"}, "notes_on_the_results": {"notes": ["By Löwdin's projections, Mn's d orbitals hold 5.38 electrons, and dxy + dx²−y² − (dxz + dyz)/2 − dz² is −0.01, with z along the axis of Vzz. These counts move charge from anions to cations, so they compare only between sites with like neighbours, and to about 0.03 electron. A positive imbalance makes Vzz more positive, but uneven p orbitals, which aren't counted, often outweigh it.", "Where the asymmetry is near 1, Vzz's sign and axis say little."]}, "run_times": {"this_property": ["r²SCAN+rVV10 single point with electric field gradients (20 atoms, 216 k-points, spin-polarised): 61 s on 16 vCPUs (AMD EPYC).", "r²SCAN+rVV10 single point (20 atoms, 216 k-points, spin-polarised): 76 s on 16 vCPUs (AMD EPYC).", "Together these used 37 vCPU-minutes."]}}